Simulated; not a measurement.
{"formula": "SnO", "space_group": "Cmce", "property": "electric field gradients and quadrupole couplings", "method": {"name": "r²SCAN+rVV10", "program": "dft", "known_error": "In our tests on 74 crystals, 83 quadrupole couplings of various elements lay typically 10% from the measured ones, and within 25% four times in five, though small ones can be far off."}, "notes": ["The gradients are for atoms at rest. Vzz is the tensor's principal value of largest size. A coupling is the size of eQVzz/h, for the isotope's tabulated quadrupole moment Q (Stone, IAEA, INDC(NDS)-0833, 2021).", "Spin–orbit coupling is left out, which can move the gradients at and beside Sn. In our tests it moved some heavy elements' by next to nothing, and Bi's in Bi₂Se₃ by over half.", "The remaining notes are on the crystal's structure and ground state.", "The gap in r²SCAN+rVV10 is typically 20 to 30% too narrow, by our tests."], "caution": "The crystal's structure or ground state is in some doubt; see the notes after the results.", "values": {"sites": {"Sn": {"Vzz_1e21_V_per_m2": -29.2, "asymmetry": 0.15}, "O": {"Vzz_1e21_V_per_m2": 2.23, "asymmetry": 0.02, "Vzz_axis": "at 55° to its shortest bond (to Sn)", "isotope": "17O", "quadrupole_coupling_size_MHz": 1.38, "highest_NQR_line_MHz": 0.414}}}, "structure": {"cell": {"a": 4.508, "b": 5.163, "c": 12.143}, "sites": [["Sn", "8f", 0, 0.1799, 0.1142], ["O", "8f", 0, 0.2209, 0.9392]], "relaxed_in": "r²SCAN+rVV10", "starting_structure": "a calculated one from the Materials Project"}, "ground_state": {"method": "r²SCAN+rVV10", "program": "dft", "energy_above_hull_meV_per_atom": 191, "magnetic_order": "none"}, "notes_on_the_results": {"notes": ["By Löwdin's projections, O's p orbital along the axis of Vzz holds 1.62 electrons, and the two across it 1.68 each on average. These counts move charge from anions to cations, so they compare only between sites with like neighbours, and to about 0.03 electron. So small an imbalance says little about the gradient.", "The remaining notes are on the crystal's structure and ground state.", "The crystal's relaxation began in space group Cmc2_1 with 8 atoms in the primitive cell, and ended within 0.03 Å of the higher symmetry of space group Cmce.", "Another structure of this formula, a measured one (COD 1100021) in space group P4/nmm, lies 152 meV per atom below the crystal."]}, "run_times": {"this_property": ["r²SCAN+rVV10 single point with electric field gradients (8 atoms, 256 k-points): 17 s on 4 vCPUs (Intel Xeon).", "r²SCAN+rVV10 single point (8 atoms, 256 k-points): 29 s on 4 vCPUs (Intel Xeon).", "Together these used 3.1 vCPU-minutes."]}}